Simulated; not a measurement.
{"conductor": "Au (fcc)", "boundary": "Σ99 (557)[1-10] symmetric tilt boundary", "disorientation_deg": 62.6, "series": ["The resistance of grain boundaries in Au (fcc): symmetric tilt about [1-10]", "The resistance of the Σ99 (557)[1-10] symmetric tilt boundary in cubic conductors"], "method": "Landauer transmission at zero bias between two semi-infinite perfect crystals, from plane-wave PAW DFT in our DFT code, in r²SCAN, PBEsol, LAK (the meta-GGA of Lebeda, Aschebrock and Kümmel) and PBEsol+SOC (with spin–orbit coupling), all on one structure. The junction's potential comes from a slab of 134 atoms, with about 15 Å or more of each crystal, k-points that span 38 Å or more, a Gaussian smearing of 0.1 eV and no search for lower electronic states. Each crystal's potential comes from a bulk run of its own. The plane waves fade out smoothly around 420 eV in r²SCAN, 330 eV in PBEsol, 570 eV in LAK and 330 eV in PBEsol+SOC. The conductance per area, G, is averaged over the electrons' energies at 300 K, with the atoms at rest, and is summed over 1,407 inequivalent k-points in r²SCAN, which the program refined. With G₁ and G₂ the perfect crystals' ballistic conductances, the specific resistance is 1/G − (1/G₁ + 1/G₂)/2, a formula that takes the arriving electrons' directions to be randomised. 1 fΩ m² is 10⁻¹⁵ Ω m². In r²SCAN, PBEsol, LAK and PBEsol+SOC we left out the program's second self-consistent run, at 300 K and on refined k-points.", "structure_found_by": "The clean boundary is flat, ordered and at 0 K. 12,476 trials on interatomic potentials, ranked by the learned potential PET-MAD, proposed its forms. r²SCAN relaxed the best in a periodic bicrystal, whose boundaries are about 14 Å apart, and this is the lowest that ended soundly, or the simplest that ties with it. It was then set between two perfect crystals at r²SCAN's lattice, which were held at the offset of that bicrystal's grains, and r²SCAN relaxed the 26 Å between them again, in a slab with about 7 Å or more of each.", "tests": "On 15 ordered grain boundaries in 11 conductors, 25 Å of each crystal in the slab changed the resistance by at most 0.5%. Relaxing a region about 10 Å thicker around each of those boundaries changed its resistance by at most 2%. As a second code, SIESTA with TBtrans repeated 200 of our smaller ordered boundaries in PBEsol, on the same structures and by the same formula. Of those, 95 had a guest, and 183 were drawn at random. It gave no result on 2 more. Our DFT code's whole resistance differed from SIESTA's by a median 1.3%, and by at most 20%.", "lab_check": "This method missed its lab check. As a share of what measured polycrystals show for each boundary crossed, which is itself uncertain by up to twofold, the median resistance of clean coincidence boundaries was about 90% in Al, 20% in Cu and 20% in Ni. Against less certain measurements it was about 50% in Au and 80% in Mo. Aluminium's coherent twin resisted 9 times as much as in its one measurement, in each of two programs. Earlier studies by this method missed too, as real boundaries in bulk metals resisted more than the calculated ones.", "doubts": ["Some of these results are doubtful; see the notes after them."], "results": {"r²SCAN": {"specific_resistance_fOhm_m2": 0.201, "conductance_per_fOhm_m2": 0.7251, "perfect_crystal's_ballistic_conductance_per_fOhm_m2": 0.849, "percent_of_channels_reflected": 14.6, "program's_estimate_of_the_k_sum's_error_in_the_conductance_percent": 0.2}, "PBEsol": {"specific_resistance_fOhm_m2": 0.219, "conductance_per_fOhm_m2": 0.7138, "perfect_crystal's_ballistic_conductance_per_fOhm_m2": 0.846, "percent_of_channels_reflected": 15.7, "program's_estimate_of_the_k_sum's_error_in_the_conductance_percent": 0.3}, "LAK": {"specific_resistance_fOhm_m2": 0.183, "conductance_per_fOhm_m2": 0.7365, "perfect_crystal's_ballistic_conductance_per_fOhm_m2": 0.852, "percent_of_channels_reflected": 13.5, "program's_estimate_of_the_k_sum's_error_in_the_conductance_percent": 0.3}, "PBEsol+SOC": {"specific_resistance_fOhm_m2": 0.244, "conductance_per_fOhm_m2": 0.7013, "perfect_crystal's_ballistic_conductance_per_fOhm_m2": 0.846, "percent_of_channels_reflected": 17.1, "program's_estimate_of_the_k_sum's_error_in_the_conductance_percent": 0.3}}, "range_across_methods_as_percent_of_their_mean": 28.3, "resistivity_that_one_such_boundary_across_a_line_every_10_nm_would_add_uOhm_cm": {"r²SCAN": 2.01, "PBEsol": 2.19, "LAK": 1.83, "PBEsol+SOC": 2.44}, "copper_calculated_likewise": {"boundary": "Σ99 (557)[1-10] symmetric tilt boundary", "specific_resistance_fOhm_m2": {"r²SCAN": 0.116, "PBEsol": 0.116, "LAK": 0.119}, "this_boundary's_over_that": {"r²SCAN": 1.7, "PBEsol": 1.9, "LAK": 1.5}}, "the_boundary": {"about": "In r²SCAN, for the clean boundary in the periodic bicrystal. A bond joins atoms within 3.52 Å. An atom is disturbed if its neighbours lie, as a root mean square, over a tenth of the shortest bond from their places in either grain. The grains are distorted even in their middles, so the bicrystal's two boundaries interact. ", "lattice_constants_A": [4.124, 4.124, 4.124], "energy_J_m2": 0.279, "excess_volume_A3_per_A2": 0.28, "repeat's_area_A2": 42.3, "the_boundary's_plane_is": "no mirror or glide plane", "disturbed_atoms_per_nm2": 33.1, "net_bonds_missing_per_nm2": 14.2, "shortest_distances_A": {"bicrystal": {"Au–Au": 2.79}, "bulk": {"Au–Au": 2.92}}}, "its_electrons": {"method": "r²SCAN", "percent_reflected_at_0.15_eV_below_the_Fermi_level_at_it_and_0.15_eV_above": [14, 15, 15], "least_and_most_Bader_charge_e": {"between_the_crystals": {"Au": [-0.02, 0.01]}, "in_the_lower_crystal": {"Au": 0.0}}}, "structure": {"repeat_in_the_plane_A": [[2.9164, 0.0, 0.0], [1.4582, 14.5091, 0.0]], "lower_crystal": {"fills_the_heights_below_A": 1.25, "vectors_A": [[-2.9164, 0.0, 0.0], [-1.4582, -14.5091, 0.0], [-1.4582, -2.4915, 0.4145]], "atoms_A": [["Au", 0.729, 5.52, 7.261]]}, "atoms_between_A": [["Au", 3.646, 11.381, 1.459], ["Au", 2.187, 8.889, 1.868], ["Au", 0.729, 6.393, 2.291], ["Au", 2.187, 3.903, 2.714], ["Au", 0.729, 1.422, 3.124], ["Au", 3.646, 13.438, 3.526], ["Au", 2.187, 10.942, 3.948], ["Au", 3.646, 8.451, 4.352], ["Au", 2.187, 5.957, 4.783], ["Au", 0.729, 3.477, 5.22], ["Au", 2.187, 0.998, 5.611], ["Au", 2.187, 13.013, 6.002], ["Au", 3.646, 10.51, 6.437], ["Au", 2.187, 8.024, 6.834], ["Au", 0.729, 5.527, 7.283], ["Au", 2.187, 3.043, 7.738], ["Au", 0.729, 0.581, 8.095], ["Au", 3.646, 12.581, 8.465], ["Au", 2.187, 10.078, 8.944], ["Au", 3.646, 7.608, 9.301], ["Au", 2.187, 5.086, 9.782], ["Au", 0.729, 2.658, 10.294], ["Au", 2.187, 0.184, 10.55], ["Au", 2.187, 12.171, 10.908], ["Au", 3.646, 9.651, 11.513], ["Au", 2.187, 7.197, 11.723], ["Au", 0.729, 4.75, 12.402], ["Au", 2.187, 2.353, 12.836], ["Au", 0.729, -0.141, 12.996], ["Au", 3.646, 11.793, 13.337], ["Au", 3.646, 6.987, 14.098], ["Au", 2.187, 9.538, 14.308], ["Au", 0.729, 3.49, 15.195], ["Au", 2.187, 12.954, 15.428], ["Au", 2.187, 0.998, 15.361], ["Au", 2.187, 5.728, 16.172], ["Au", 3.646, 8.262, 16.597], ["Au", 2.187, 10.678, 17.06], ["Au", 3.646, 13.185, 17.779], ["Au", 0.729, 1.178, 17.825], ["Au", 2.187, 3.604, 18.05], ["Au", 0.729, 6.069, 18.655], ["Au", 2.187, 8.556, 19.107], ["Au", 3.646, 11.018, 19.625], ["Au", 2.187, 13.571, 20.155], ["Au", 2.187, 1.569, 20.301], ["Au", 0.729, 4.01, 20.669], ["Au", 2.187, 6.474, 21.152], ["Au", 3.646, 8.949, 21.626], ["Au", 2.187, 11.445, 22.106], ["Au", 3.646, 13.993, 22.552], ["Au", 0.729, 1.975, 22.812], ["Au", 2.187, 4.434, 23.221], ["Au", 0.729, 6.899, 23.674], ["Au", 2.187, 9.383, 24.129], ["Au", 3.646, 11.895, 24.567], ["Au", 2.187, 14.423, 24.981], ["Au", 2.187, 2.399, 25.331], ["Au", 0.729, 4.864, 25.751], ["Au", 2.187, 7.344, 26.182], ["Au", 3.646, 9.842, 26.613], ["Au", 2.187, 12.347, 27.032]], "upper_crystal": {"fills_the_heights_above_A": 27.229, "vectors_A": [[2.9164, 0.0, 0.0], [1.4582, 14.5091, 0.0], [1.4582, 2.4915, 0.4145]], "atoms_A": [["Au", 3.646, 8.989, 21.633]]}}, "notes_on_the_results": {"doubts": ["Few or none of the search's random starts led straight to this form, so a lower one may well exist.", "A lower candidate was set aside, since its grains had distorted to their middles or its relaxation hadn't ended.", "The bicrystal in which it was searched was distorted even in its grains' middles, so thicker grains may have another form.", "An atom moved by 0.4 Å in the last relaxation, so this form differs from the bicrystal's."]}, "run_times": ["r²SCAN relaxation between two leads, in our DFT code (96 atoms): 508 s on 32 vCPUs (AMD EPYC 9755).", "r²SCAN transmission in our DFT code (134 atoms): 5,565 s on 32 vCPUs (AMD EPYC 9755).", "PBEsol transmission in our DFT code (134 atoms): 4,217 s on 32 vCPUs (AMD EPYC 9755).", "LAK transmission in our DFT code (134 atoms): 7,136 s on 32 vCPUs (AMD EPYC 9755).", "PBEsol+SOC transmission in our DFT code (134 atoms): 1,161 s on one H100."]}